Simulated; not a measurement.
{"formula": "DyZn5", "space_group": "P6/mmm", "property": "relaxed structure and formation energy", "method": {"name": "r²SCAN", "program": "our DFT code", "known_error": "On compounds of trivalent lanthanides with 4f in the core in our tests, it missed measured volumes by 1.5% and five formation enthalpies by 0.1 eV per atom on average. Its competing phases and elements may have used one too. Put on one zero, their energies agreed within 0.13 meV per atom in nine of ten, but about one magnetic run in fifty ended in another state."}, "notes": ["A learned potential took the relaxation's first steps, and DFT finished it. No distortion of lower symmetry was looked for, except any that an order of spins or orbitals brings, so the crystal may be unstable against one.", "The hull is built from a list of measured and predicted phases of these elements, in the same method. Most of those were relaxed by a learned potential and then loosely by DFT, which in a few left the potential's cell as it was.", "The states at the Fermi level are averaged over about 0.1 eV.", "A label such as Zn1 counts that element's sites, in the structure's order.", "The formation energy is relative to hcp Dy (taken without spin, though weak 5d moments would lower it by about 20 meV per atom) and hcp Zn.", "Dy is calculated as trivalent, with its 4f electrons held in the core, so their moment and levels are left out. Its PAW file is pslibrary's, regenerated with an added f projector that was set by agreement with VASP.", "Holding 4f in the core leaves false steps in formation energy from one lanthanide to the next. The energy above the hull mostly cancels these steps. A frozen 4f shell overstates the lanthanides' contraction. In our r²SCAN tests against measured cells, insulators' volumes were typically 2% too large with Pr or Nd and 1 to 2% too small with Dy to Tm, against 0.5% too large with Y, La or Lu."], "caution": "Some of these results are doubtful; see the notes after them.", "structure": {"cell": {"a": 5.257, "c": 4.123}, "sites": [["Dy", "1a", 0, 0, 0], ["Zn", "2c", "1/3", "2/3", 0], ["Zn", "3g", 0.5, 0, 0.5]], "relaxed_in": "r²SCAN", "before_relaxation": {"source": "a calculated one from the Materials Project", "space_group": "P6/mmm", "cell": {"a": 5.229, "c": 4.176}, "sites": [["Dy", "1a", 0, 0, 0], ["Zn", "2c", "1/3", "2/3", 0], ["Zn", "3g", 0.5, 0, 0.5]]}}, "values": {"formation_energy_eV_per_atom": -0.346, "energy_above_hull_meV_per_atom": 0, "band_gap_eV": 0.0, "states_at_fermi_level_per_eV_per_atom": 0.29, "unenhanced_sommerfeld_coefficient_mJ_per_K2_per_mol_of_atoms": 0.69, "density_g_per_cm3": 8.23, "volume_Å3_per_atom": 16.45, "magnetic_order_without_4f_moments": "none", "dimensions_of_bonding": 3, "is_polar": false, "nearest_neighbours_Å": {"Zn–Zn": 2.56, "Dy–Zn": 3.04}, "neighbours": {"Dy": "18 Zn (6 at 3.04 and 12 at 3.34 Å)", "Zn1": "9 Zn (6 at 2.56 and 3 at 3.04 Å) and 3 Dy at 3.04 Å", "Zn2": "8 Zn (4 at 2.56 and 4 at 2.63 Å) and 4 Dy at 3.34 Å [icosahedron]"}, "lowest_mixture_of_other_formulas": [{"formula": "Dy3Zn11", "space_group": "Immm", "share_of_atoms": 0.563, "formation_energy_eV_per_atom": -0.386, "structure_is_from": "the Materials Project"}, {"formula": "Dy2Zn17", "space_group": "R-3m", "share_of_atoms": 0.437, "formation_energy_eV_per_atom": -0.286, "structure_is_from": "the Materials Project"}], "energy_above_that_mixture_meV_per_atom": -4}, "measured": ["Measured: volume 17.75 Å³/atom (diffraction)."], "notes_on_the_results": {"notes": ["Learned potentials relaxed some other structures of this formula and put them higher, and DFT didn't calculate them, so one may still be lower. The nearest is in space group P6_3/mmc, and is estimated to lie about 10 meV per atom higher.", "The relaxed crystal is itself among the listed phases, one from the Materials Project, and the Materials Project or the COD lists a sample in its space group.", "No lower state came from starting with parallel or opposed spins."]}, "run_times": {"relaxation_and_ground_state": ["The learned potential PET-OMat, first guess at the structure, which DFT may not use (6 atoms): 8 s on 4 vCPUs (Intel Xeon).", "Our DFT code, r²SCAN single point, 12 runs: from 3 s (6 atoms, 441 k-points, light settings) to 21 s (12 atoms, 240 k-points, spin-polarised, light settings) on 4 vCPUs, summing to 1.9 min.", "Our DFT code, r²SCAN relaxation, 2 runs (6 atoms): 9 s (1,200 k-points, 4 steps) and 10 s (441 k-points, 5 steps) on 4 vCPUs (Intel Xeon).", "Our DFT code, r²SCAN single point with band energies (6 atoms, 640 k-points, bands at 209 k-points): 8 s on 4 vCPUs (AMD EPYC 9R45).", "Together these used 10 vCPU-minutes."]}}